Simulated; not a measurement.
{"formula": "Bi2SbAs", "space_group": "R-3m", "property": "optical response and colour of a metal", "method": {"name": "r²SCAN+rVV10", "program": "dft", "known_error": "In our tests on 21 metals, its reflectance near 633 nm missed the measured one by 4 percentage points in the median, but by 19 to 28 in copper, TiN and AuAl₂, and in an earlier test by 38 in VN."}, "notes": ["The spectrum is that of independent particles, without local fields or spin–orbit coupling. The free electrons' damping isn't calculated, but taken as 0.1 eV. The transitions between bands are smeared by 0.1 eV, and their lifetimes, which would smooth peaks and dips, are left out.", "A reflectance is a flat surface's at normal incidence, and the colour is that of its mirror reflection in daylight. They and ε are means over polarisations. The film is free-standing and has that mean ε, and the sunlight is AM1.5G. The sphere is far smaller than the wavelength, and a value for a range is a mean over photon energy.", "The lowest plasmon is taken as the first energy at which ε₁ rises through zero with an ε₂ under 2, or under 5 if that zero is sharp. The strongest peak of energy loss can lie far higher."], "caution": "The crystal's structure or ground state is in some doubt; see the notes after the results.", "values": {"unscreened_plasma_energy_of_free_electrons_eV": 2.85, "least_unscreened_plasma_energy_over_polarisations_eV": 2.74, "polarisation_of_plasmon_and_onset": "none, as they are those of the mean ε", "lowest_plasmon_eV": 5.52, "interband_onset_eV": null, "reflectance_percent": {"450 nm": 96, "550 nm": 95, "633 nm": 95, "650 nm": 95}, "permittivity_at_633_nm": {"ε1": -43, "ε2": 7.0}, "interband_ε2": {"0.5 eV": 877, "0.75 eV": 276, "1 eV": 95, "1.25 eV": 39, "1.5 eV": 19, "2 eV": 6.4, "3 eV": 1.5, "5 eV": 0.66}, "plasmonic_quality_−ε1/ε2_at_633_nm": 6.1, "colour_CIELAB": {"L*": 98, "a*": 0, "b*": 0, "C*": 0}, "sunlight_absorbed_by_an_opaque_piece_percent": 5, "daylight_through_a_10_nm_film_percent": 18, "width_of_hyperbolic_range_eV": 0.0, "absorption_of_a_small_sphere_in_water_um2_per_um3": {"400 to 700 nm": 1.8, "700 to 1350 nm": 0.43}, "mean_interband_ε2_from_800_to_2500_nm": 211}, "structure": {"cell": {"a": 4.344, "c": 21.266}, "sites": [["Bi", "6c", 0, 0, 0.2447], ["Sb", "3a", 0, 0, 0], ["As", "3b", 0, 0, 0.5]], "relaxed_in": "r²SCAN+rVV10", "starting_structure": "a calculated one from the Alexandria database"}, "ground_state": {"method": "r²SCAN+rVV10", "program": "dft", "energy_above_hull_meV_per_atom": 67, "magnetic_order": "none"}, "notes_on_the_results": {"notes": ["The free electrons' plasma energy is 2.85 eV (2.9 across c and 2.7 along c). With the transitions between bands, the lowest plasmon lies at 5.52 eV, where the mean ε₁ rises through zero and ε₂, with the free electrons' part, is 1.0. By axis, the lowest plasmons are: 5.52 eV across c and 5.53 eV along c.", "Up to 8 eV, the mean ε₂ of the transitions between bands has local peaks of 893 at 0.5 eV and 8.4 at 6.7 eV. It is already over 1 at 0.3 eV, the lowest energy that is looked at, so no onset is given. But it falls under 1 higher up. Counting only energies below 5 eV, it stays there longest from 3.53 eV, and that stretch ends at 5.50 eV. A clear window, in which it stays under 1 just above the plasmon, is looked for only where the plasmon lies under 5 eV.", "Between 0.5 and 5 eV, a small sphere of it in water absorbs with its most prominent peak at 4.69 eV, where its cross-section for each volume is 758 μm² per μm³ and ε is −3.6 + 0.62i. The sphere's plasmon needs ε₁ near −3.5 and a small ε₂.", "The remaining notes are on the crystal's structure and ground state.", "The ground state's bands, in r²SCAN+rVV10, touch or overlap only slightly, and that functional can close a real gap."]}, "run_times": {"this_property": ["r²SCAN+rVV10 single point with independent-particle optics (4 atoms, 500 k-points, 65 bands, k·p interpolation between the k-points): 78 s on 4 vCPUs (Intel Xeon)."]}}